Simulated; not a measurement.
{"formula": "Rb2LiPuCl6", "space_group": "Fm-3m", "property": "orbital make-up of the electronic states", "method": {"name": "r²SCAN+U (U = 1 eV on Pu), with Löwdin's projections of the states", "program": "dft", "known_error": "We haven't tested it with a U on an f shell, and without a U another choice of orbitals often changes a share by 10 to 60% of itself, and typically moves a centre by 0.1 eV, or by 0.3 for an early metal's d and 0.7 for a metal's p."}, "notes": ["The DFT code projects the states on free atoms' orbitals, made orthogonal by Löwdin's method, and our own script averages over energy, so counts and shares are approximate.", "A shell's centre is the mean energy of the middle 80% of its filled states, over all its element's atoms, and its marks are the means around their 10% and 90% points. Its count includes its share of the bonds, so a formally empty shell has one too.", "Energies are from the valence-band top, and states are counted down to −12 eV, or −17 for Rb 4p, Pu 6d and Cl 3p. A shell may have gaps between its marks, so its centre is a mean and needn't be a level. Weight in a distant band can pull a mark far out, and the centre too.", "The U lowers the filled states of the shell that it acts on and raises the empty ones, so these figures depend on its size.", "In reality the 5f states of Pu are much changed by spin–orbit coupling and by correlation, which are left out, so their figures are only a rough guide.", "The shares of the highest filled and the lowest empty state are means over any states that are degenerate with them. Those within 0.3 eV can differ, since a flatter band nearby can outweigh that state.", "The rest of the states lies in shells that aren't named, such as most elements' outer s, or in no orbital, as between the atoms. Most metals' empty p shells aren't projected on, so their neighbours' counts and shares take in part of that weight.", "The d shell of Pu is wide enough to take in part of the neighbours' states, so its weight in the filled states can be too high.", "These states are calculated without spin–orbit coupling, which would split Rb 4p.", "The remaining notes are on the crystal's structure and ground state.", "With spin–orbit coupling a gap in r²SCAN+U is usually too narrow, so it needn't be nearer the real one than the gap without.", "r²SCAN+U can choose the wrong magnetic order, or give one to a crystal that really has none."], "caution": "The crystal's structure or ground state is in some doubt; see the notes after the results.", "values": {"filled_shells": {"Rb 4p": {"electrons_per_atom": 6.0, "centre_eV": -10.48, "lower_mark_eV": -10.5, "upper_mark_eV": -10.5}, "Pu 6d": {"electrons_per_atom": 1.9, "centre_eV": null, "lower_mark_eV": null, "upper_mark_eV": -2.7}, "Pu 5f": {"electrons_per_atom": 5.3, "centre_eV": -0.53, "lower_mark_eV": -2.5, "upper_mark_eV": 0.0}, "Cl 3p": {"electrons_per_atom": 5.5, "centre_eV": -2.81, "lower_mark_eV": -3.9, "upper_mark_eV": -2.0}}, "shares_within_0.3_eV_of_the_valence_band_top_percent": {"Pu 5f": 93, "Cl 3p": 7, "the rest": 1}, "shares_within_0.3_eV_of_the_conduction_band_bottom_percent": {"Pu 5f": 92, "Cl 3p": 6, "the rest": 2}, "shares_of_the_highest_filled_state_percent": {"Pu 5f": 100}, "shares_of_the_lowest_empty_state_percent": {"Pu 5f": 94, "Cl 3p": 4, "the rest": 2}, "other_spins_edge_below_the_valence_band_top_eV": 1.74, "other_spins_edge_above_the_conduction_band_bottom_eV": 1.67, "top_and_bottom_have_opposite_spins": false}, "structure": {"cell": {"a": 10.501}, "sites": [["Rb", "8c", 0.25, 0.25, 0.25], ["Li", "4a", 0, 0, 0], ["Pu", "4b", 0.5, 0.5, 0.5], ["Cl", "24e", 0.2427, 0, 0]], "relaxed_in": "r²SCAN+U (U = 1 eV on Pu)", "starting_structure": "a calculated one from the Alexandria database"}, "ground_state": {"method": "r²SCAN+U", "program": "dft", "energy_above_hull_meV_per_atom": 32, "magnetic_order": "ferromagnetic", "kind_of_order_is_decided_in_this_method": false}, "notes_on_the_results": {"notes": ["Part of Pu 6d lies far down, among the s bands, which pull its lower mark down to −15.1 eV, and can pull its centre too, which comes out at −5.96 eV, so neither is given as a value.", "The highest energy at which Rb 4p holds most of the states is −10.45 eV, and the next band begins 5.70 eV above that.", "The remaining notes are on the crystal's structure and ground state.", "The ground state's moments on plutonium are the spins alone, without the orbital moments that spin–orbit coupling brings. The real moments on plutonium, and their order, may be quite different, or they may vanish.", "The magnetic order is undecided, since the lowest states are too close to rank with confidence. The spins lie 7.4 Å or more apart and hardly couple, so they would be paramagnetic at all but the lowest temperatures.", "An order of the f orbitals shifts atoms by up to 0.01 Å, which is averaged out in the structure that is given.", "The electrons with a U may settle in several states, and this is the lowest that a search found in this cell."]}, "run_times": {"this_property": ["r²SCAN+U single point with density of states (10 atoms, 5×5×5 k-mesh, 11×11×11 k-mesh for the density of states, spin-polarised): 44 s on 16 vCPUs (Intel Xeon)."]}}